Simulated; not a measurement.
{"formula": "ZrPt12Sn3", "space_group": "P4/mmm", "property": "relaxed structure and formation energy", "method": {"name": "r²SCAN", "program": "our DFT code", "known_error": "On alloys and other crystals with few anions or none in our tests, it missed measured formation enthalpies by 0.05 eV per atom and volumes by 1.5% on average. Its competing phases and elements may have used any of our builds. Put on one zero, their energies agreed within 0.13 meV per atom in nine of ten, but about one magnetic run in fifty ended in another state."}, "notes": ["A learned potential took the relaxation's first steps, and DFT finished it. No distortion of lower symmetry was looked for, except any that an order of spins or orbitals brings, so the crystal may be unstable against one.", "The values with spin–orbit coupling rest on a further run, with no atom moved. All the others leave it out. In our tests on six compounds, our DFT code and VASP differed by 0.01 eV per atom on average in the coupling's effect on the formation energy.", "The hull is built from a list of measured and predicted phases of these elements, in the same method. Most of those were relaxed by a learned potential and then loosely by DFT, which in a few left the potential's cell as it was.", "In our tests the cohesive energies of 22 transition metals missed by 0.4 eV per atom on average, and a compound carries its elements' errors in proportion.", "The states at the Fermi level are averaged over about 0.1 eV.", "A label such as Pt1 counts that element's sites, in the structure's order.", "The formation energy is relative to ω-Zr (lower in r²SCAN than its usual form), fcc Pt and grey Sn.", "Our list of phases has no other structure of this formula, so none was compared.", "r²SCAN puts grey tin, the reference for Sn, about 0.1 eV per atom too far below white tin, the metal (against the real difference in Mehl et al., arXiv:2010.07168). So a metal's formation energy can be about 0.1 eV too high for each Sn atom, as our fit to measured intermetallics also finds, with a wide scatter. That changes its energy above the hull only where elemental Sn is a competing phase."], "structure": {"cell": {"a": 4.021, "c": 16.13}, "sites": [["Zr", "1a", 0, 0, 0], ["Pt", "1c", 0.5, 0.5, 0], ["Pt", "1d", 0.5, 0.5, 0.5], ["Pt", "2h", 0.5, 0.5, 0.2497], ["Pt", "4i", 0, 0.5, 0.1228], ["Pt", "4i", 0, 0.5, 0.375], ["Sn", "1b", 0, 0, 0.5], ["Sn", "2g", 0, 0, 0.2503]], "relaxed_in": "r²SCAN", "before_relaxation": {"source": "a calculated one from the Alexandria database", "space_group": "P4/mmm", "cell": {"a": 4.053, "c": 16.278}, "sites": [["Zr", "1a", 0, 0, 0], ["Pt", "1c", 0.5, 0.5, 0], ["Pt", "1d", 0.5, 0.5, 0.5], ["Pt", "2h", 0.5, 0.5, 0.2495], ["Pt", "4i", 0, 0.5, 0.1226], ["Pt", "4i", 0, 0.5, 0.375], ["Sn", "1b", 0, 0, 0.5], ["Sn", "2g", 0, 0, 0.2501]]}}, "values": {"formation_energy_eV_per_atom": -0.579, "energy_above_hull_meV_per_atom": 0, "cohesive_energy_eV_per_atom": 5.81, "band_gap_eV": 0.0, "states_at_fermi_level_per_eV_per_atom": 0.26, "unenhanced_sommerfeld_coefficient_mJ_per_K2_per_mol_of_atoms": 0.61, "density_g_per_cm3": 17.75, "volume_Å3_per_atom": 16.3, "magnetic_order": "none", "formation_energy_with_spin_orbit_eV_per_atom": -0.539, "band_gap_with_spin_orbit_eV": 0.0, "states_at_fermi_level_with_spin_orbit_per_eV_per_atom": 0.3, "dimensions_of_bonding": 3, "is_polar": false, "nearest_neighbours_Å": {"Pt–Pt": 2.82, "Zr–Pt": 2.82, "Pt–Sn": 2.84}, "neighbours": {"Zr": "12 Pt (8 at 2.82 and 4 at 2.84 Å) [cuboctahedron]", "Pt1": "8 Pt at 2.82 Å and 4 Zr at 2.84 Å [cuboctahedron]", "Pt2, Pt3 and Pt5": "4 Sn at 2.84 to 2.85 Å and 8 Pt at 2.84 to 2.87 Å [cuboctahedron]", "Pt4": "2 Zr at 2.82 Å, 8 Pt (2 at 2.82, 4 at 2.84 and 2 at 2.87 Å) and 2 Sn at 2.88 Å [cuboctahedron]", "Sn1 and Sn2": "12 Pt at 2.84 to 2.88 Å [cuboctahedron]"}, "lowest_mixture_of_other_formulas": [{"formula": "ZrPt9Sn2", "space_group": "P4/mmm", "share_of_atoms": 0.75, "formation_energy_eV_per_atom": -0.641, "structure_is_from": "Alexandria"}, {"formula": "Pt3Sn", "space_group": "Pm-3m", "share_of_atoms": 0.25, "formation_energy_eV_per_atom": -0.393, "structure_is_from": "the Materials Project"}], "energy_above_that_mixture_meV_per_atom": 0}, "notes_on_the_results": {"notes": ["The relaxed crystal is itself among the listed phases, one from Alexandria.", "No lower state came from starting with parallel spins."]}, "run_times": {"relaxation_and_ground_state": ["The learned potential PET-MAD, first guess at the structure, which DFT may not use (16 atoms): 12 s on 4 vCPUs (Intel Xeon).", "Our DFT code, r²SCAN single point, 4 runs (16 atoms): from 21 s (144 k-points, light settings) to 44 s (144 k-points, spin-polarised, light settings) on 4 vCPUs (Intel Xeon), summing to 2.0 min.", "Our DFT code, r²SCAN single point (16 atoms, 864 k-points): 15 s on 16 vCPUs (Intel Xeon).", "Our DFT code, r²SCAN relaxation (16 atoms, 243 k-points, 5 steps): 11 s on 16 vCPUs (Intel Xeon).", "Our DFT code, r²SCAN single point with band energies (16 atoms, 196 k-points, bands at 103 k-points): 18 s on 16 vCPUs (Intel Xeon).", "Our DFT code, r²SCAN single point with density of states (16 atoms, 98 k-points, 784-point k-mesh for the density of states): 16 s on 16 vCPUs (Intel Xeon).", "Our DFT code, r²SCAN+SOC single point with density of states (16 atoms, 98 k-points, 784-point k-mesh for the density of states): 29 s on 16 vCPUs (AMD EPYC).", "Together these used 33 vCPU-minutes."]}}